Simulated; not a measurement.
{"formula": "RbNa3Li12Si4O16", "space_group": "I4/m", "property": "effective masses", "method": {"name": "r²SCAN without spin–orbit coupling or phonons, as the bare bands' conductivity masses, averaged over each edge's carriers at 300 K", "program": "The DFT code and BoltzTraP2 26.3.1", "known_error": "We have no test on bands as narrow as its holes', whose masses depend strongly on the functional, and whose real carriers often hop as small polarons, while in our tests the electrons' masses of 12 semiconductors were 8% off HSE06's."}, "notes": ["A carrier's mass is the harmonic mean over directions.", "The distance to the next band is the least at one k-point, among the states within 0.1 eV of the edge.", "Coordinates of k are in the reciprocal axes of the conventional cell.", "The remaining notes are on the crystal's structure and ground state.", "The gap in r²SCAN is typically 20 to 30% too narrow, by our tests."], "structure": {"cell": {"a": 10.843, "c": 6.285}, "sites": [["Rb", "2a", 0, 0, 0], ["Na", "2b", 0, 0, 0.5], ["Na", "4d", 0, 0.5, 0.25], ["Li", "8h", 0.0733, 0.2851, 0], ["Li", "16i", 0.1071, 0.7658, 0.256], ["Si", "8h", 0.2197, 0.5748, 0], ["O", "8h", 0.1067, 0.6739, 0], ["O", "8h", 0.161, 0.4347, 0], ["O", "16i", 0.084, 0.1964, 0.2837]], "relaxed_in": "r²SCAN", "starting_structure": "a calculated one from the Materials Project"}, "values": {"electron_mass_mₑ": 0.56, "electron_masses_by_direction_mₑ": {"in the ab plane": 0.55, "along c": 0.58}, "electron_density_of_states_mass_mₑ": 0.55, "effective_density_of_conduction_states_at_300_K_per_cm3": 1e+19, "conduction_bottom_at": "Γ", "distance_to_the_next_conduction_band_eV": 1.44, "hole_mass_mₑ": 3.9, "hole_masses_by_direction_mₑ": {"in the ab plane": 3.8, "along c": 4.2}, "hole_density_of_states_mass_mₑ": 5.2, "effective_density_of_valence_states_at_300_K_per_cm3": 3e+20, "valence_top_at": "near k = (0, 0, 0.35)", "distance_to_the_next_valence_band_eV": 0.04}, "ground_state": {"method": "r²SCAN", "program": "dft", "energy_above_hull_meV_per_atom": 0, "magnetic_order": "none"}, "run_times": {"this_property": ["r²SCAN single point with band energies, 5 runs (36 atoms, 32 k-points): from 6 s (bands at 28 k-points) to 24 s (bands at 320 k-points) on 16 vCPUs (AMD EPYC), summing to 89 s.", "r²SCAN single point with band energies (36 atoms, 32 k-points, bands at 1 k-point): 9 s on 4 vCPUs (AMD EPYC).", "BoltzTraP2, band interpolation and Boltzmann transport (36 atoms, 8 bands, 297 irreducible k-points): 4 s on 4 vCPUs (Intel Xeon).", "Together these used 25 vCPU-minutes."]}}